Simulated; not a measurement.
{"formula": "Ba2Sc2Mg15", "space_group": "R-3m", "property": "magnetic ground state among collinear orders", "method": {"name": "r²SCAN", "program": "dft", "known_error": "On metals with no moment on V to Ni or in an f shell in our tests, it told rightly whether a magnet has a net moment or is an antiferromagnet in 4 of 7, gave moments to 7 of 18 that have no magnetic order, and made weak magnets' moments several times too large. Its competing phases and elements may have used any of our builds. Put on one zero, their energies agreed within 0.13 meV per atom in nine of ten, but about one magnetic run in fifty ended in another state."}, "notes": ["The moments are spins alone, and a site's is that within a sphere whose radius is about 0.4 of its atom's shortest bond.", "The polarisation is averaged over about 0.1 eV.", "r²SCAN can give a metal moments that are too large, or that the real one lacks, and can choose the wrong order."], "caution": "Some of these results are doubtful; see the notes after them.", "structure": {"cell": {"a": 10.71, "c": 15.515}, "sites": [["Ba", "6c", 0, 0, 0.3393], ["Sc", "6c", 0, 0, 0.0966], ["Mg", "9d", 0.5, 0, 0.5], ["Mg", "18f", 0.2865, 0, 0], ["Mg", "18h", 0.1652, 0.8348, 0.1821]], "relaxed_in": "r²SCAN", "starting_structure": "a calculated one from the Alexandria database"}, "values": {"magnetic_order": "ferromagnetic", "kind_of_order_is_decided_in_this_method": false, "net_moment_μB_per_formula_unit": 1.71, "magnetisation_T": 0.039, "site_moments_μB": {"Sc": 0.44}, "spin_polarisation_at_fermi_level_percent": 3, "list_of_orders": [{"order": "parallel spins", "energy_meV_per_magnetic_atom": 0}, {"order": "spins opposed in 1/3 of the Sc–Sc pairs at 6.55 Å", "energy_meV_per_magnetic_atom": 1.7}, {"order": "spins opposed in all of the Sc–Sc pairs at 6.55 Å", "energy_meV_per_magnetic_atom": 2.1}, {"order": "spins opposed in 2/3 of the Sc–Sc pairs at 6.55 Å", "energy_meV_per_magnetic_atom": 3.1}]}, "ground_state": {"method": "r²SCAN", "program": "dft", "energy_above_hull_meV_per_atom": 27}, "notes_on_the_results": {"notes": ["By their coarse meshes of k-points, the list's energies can be several meV off.", "The magnetic order is undecided, since the lowest states are too close to rank with confidence. One of them has opposed spins and no net moment, and the values are for another.", "This is the lowest state found from nine collinear starts. The list's distances and energies, per Sc, are from rougher runs with fewer k-points, on the structure relaxed from parallel spins. With the full k-points, and relaxed only where that promised a gain, the best other state lies 0.7 meV per Sc higher. The list leaves out the state without moments, which lies at +60."]}}